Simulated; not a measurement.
{"formula": "BaZnSn2S6", "space_group": "C2/c", "property": "effective masses", "method": {"name": "r²SCAN+rVV10 without spin–orbit coupling or phonons, as the bare bands' conductivity masses, averaged over each edge's carriers at 300 K", "program": "The DFT code and BoltzTraP2 26.3.1", "known_error": "In our tests against HSE06 with spin–orbit coupling, r²SCAN's mean masses were 8% off for the electrons of 12 semiconductors and 13% off for the holes of nine, which were mostly too light."}, "notes": ["A carrier's mass is the harmonic mean over directions.", "The distance to the next band is the least at one k-point, among the states within 0.1 eV of the edge.", "The remaining notes are on the crystal's structure and ground state.", "The gap in r²SCAN+rVV10 is typically 20 to 30% too narrow, by our tests."], "structure": {"cell": {"a": 14.096, "b": 11.77, "c": 6.894, "beta": 116.11}, "sites": [["Ba", "4e", 0, 0.1933, 0.25], ["Zn", "4e", 0, 0.6435, 0.25], ["Sn", "8f", 0.233, 0.1022, 0.8917], ["S", "8f", 0.0981, 0.419, 0.1022], ["S", "8f", 0.1276, 0.0221, 0.0548], ["S", "8f", 0.1532, 0.2798, 0.7186]], "relaxed_in": "r²SCAN+rVV10", "starting_structure": "a calculated one from the Alexandria database"}, "values": {"electron_mass_mₑ": 0.42, "electron_masses_by_direction_mₑ": {"at 6° from a": 0.3, "at 6° from the normal to the ab plane": 0.43, "along b": 0.63}, "electron_density_of_states_mass_mₑ": 0.45, "effective_density_of_conduction_states_at_300_K_per_cm3": 7.5e+18, "conduction_bottom_at": "Γ", "distance_to_the_next_conduction_band_eV": 0.36, "hole_mass_mₑ": 1.0, "hole_masses_by_direction_mₑ": {"along b": 0.63, "at 13° from the normal to the bc plane": 0.87, "at 13° from c": 3.5}, "hole_density_of_states_mass_mₑ": 1.2, "effective_density_of_valence_states_at_300_K_per_cm3": 3.1e+19, "valence_top_at": "Γ", "distance_to_the_next_valence_band_eV": 0.22}, "ground_state": {"method": "r²SCAN+rVV10", "program": "dft", "energy_above_hull_meV_per_atom": 91, "magnetic_order": "none"}, "run_times": {"this_property": ["r²SCAN+rVV10 single point with band energies, 6 runs (20 atoms, 24 k-points): from 13 s (bands at 35 k-points) to 39 s (bands at 320 k-points) on 16 vCPUs (AMD EPYC), summing to 2.9 min.", "BoltzTraP2, band interpolation and Boltzmann transport (20 atoms, 6 bands, 646 irreducible k-points): 21 s on 4 vCPUs (AMD EPYC).", "Together these used 48 vCPU-minutes."]}}